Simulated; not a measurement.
{"formula": "LaNiGe3", "space_group": "Cmmm", "property": "optical response and colour of a metal", "method": {"name": "r²SCAN", "program": "dft", "known_error": "In our tests on 21 metals, its reflectance near 633 nm missed the measured one by 4 percentage points in the median, but by 19 to 28 in copper, TiN and AuAl₂, and in an earlier test by 38 in VN."}, "notes": ["The spectrum is that of independent particles, without local fields or spin–orbit coupling. The free electrons' damping isn't calculated, but taken as 0.1 eV. The transitions between bands are smeared by 0.1 eV, and their lifetimes, which would smooth peaks and dips, are left out.", "A reflectance is a flat surface's at normal incidence, and the colour is that of its mirror reflection in daylight. They and ε are means over polarisations. The film is free-standing and has that mean ε, and the sunlight is AM1.5G. The sphere is far smaller than the wavelength, and a value for a range is a mean over photon energy. The dip is the lowest clear local minimum from 390 to 750 nm, and its place is only rough.", "r²SCAN misplaces the f levels of La, so the transitions from or to them are unreliable.", "The lowest plasmon is taken as the first energy at which ε₁ rises through zero with an ε₂ under 2, or under 5 if that zero is sharp. The strongest peak of energy loss can lie far higher. Over 8 eV ε₁ often grazes zero, so the plasmon can be many eV wide, and another zero could have counted. Its energy hasn't been tested against measurement.", "The remaining notes are on the crystal's structure and ground state.", "Another structure of this formula, one from the Materials Project in space group I4mm, lies 7 meV per atom below the crystal."], "structure": {"cell": {"a": 4.175, "b": 21.932, "c": 4.233}, "sites": [["La", "4i", 0, 0.1676, 0], ["Ni", "4j", 0, 0.3928, 0.5], ["Ge", "4i", 0, 0.444, 0], ["Ge", "4j", 0, 0.0561, 0.5], ["Ge", "4j", 0, 0.2842, 0.5]], "relaxed_in": "r²SCAN", "starting_structure": "a calculated one from the Alexandria database"}, "values": {"unscreened_plasma_energy_of_free_electrons_eV": 3.73, "least_unscreened_plasma_energy_over_polarisations_eV": 2.25, "polarisation_of_plasmon_and_onset": "along a", "lowest_plasmon_eV": 15.01, "interband_onset_eV": null, "reflectance_percent": {"450 nm": 43, "550 nm": 52, "633 nm": 54, "650 nm": 54}, "permittivity_at_633_nm": {"ε1": 2.3, "ε2": 20}, "dip_in_reflectance": {"wavelength_nm": 430, "reflectance_percent": 43}, "interband_ε2": {"0.5 eV": 36, "0.75 eV": 32, "1 eV": 30, "1.25 eV": 28, "1.5 eV": 25, "2 eV": 20, "3 eV": 14, "5 eV": 11}, "colour_CIELAB": {"L*": 77, "a*": 0, "b*": 8, "C*": 8}, "sunlight_absorbed_by_an_opaque_piece_percent": 46, "daylight_through_a_10_nm_film_percent": 26, "width_of_hyperbolic_range_eV": 0.0, "absorption_of_a_small_sphere_in_water_um2_per_um3": {"400 to 700 nm": 15, "700 to 1350 nm": 4.8}, "mean_interband_ε2_from_800_to_2500_nm": 30}, "ground_state": {"method": "r²SCAN", "program": "dft", "energy_above_hull_meV_per_atom": 19, "magnetic_order": "none"}, "notes_on_the_results": {"notes": ["The free electrons' plasma energy is 3.73 eV (4.5 along a, 2.2 along b and 4.1 along c). The plasmon is given for light polarised along a, where the crystal conducts best. That polarisation's ε₁ first rises through zero at 1.84 eV, but with an ε₂ of 18 that is too damped to count as a plasmon. The lowest zero that is sharp, or has little loss, is the plasmon at 15.01 eV.", "For light polarised along a, the ε₂ of the transitions between bands is already over 1 at 0.3 eV, the lowest energy that is looked at, so no onset is given. A clear window, in which it stays under 1 just above the plasmon, is looked for only where the plasmon lies under 5 eV.", "At 633 nm, by axis, ε is 1.2 + 19i along a, 12 + 22i along b and −6.1 + 20i along c. Depending on the polarisation, it reflects 52% along a, 50% along b and 60% along c, a contrast of 10 points.", "The absorption of a small sphere of it in water has no strong, clear peak between 0.5 and 5 eV, but rises to 51 μm² per μm³ by 5 eV. The sphere's plasmon needs ε₁ near −3.5 and a small ε₂.", "From 0.49 eV to 2.60 eV, ε₁ is negative for one polarisation and positive for another, and that is the widest of several such stretches. But to count as hyperbolic it has to be larger in size than ε₂ in both, and no such range is 0.05 eV wide. Within that stretch it comes nearest at 2.00 eV, where ε is 0.94 + 19i along a, 11 + 22i along b and −6.0 + 19i along c."]}, "run_times": {"this_property": ["r²SCAN single point with independent-particle optics (10 atoms, 384 k-points, 192-point k-mesh for the optics, 163 bands, k·p interpolation between the k-points): 4.5 min on 4 vCPUs (Intel Xeon)."]}}